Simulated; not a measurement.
{"formula": "Sr2PdPtN", "space_group": "P4/mmm", "property": "optical response and colour of a metal", "method": {"name": "r²SCAN", "program": "dft", "known_error": "In our tests on 21 metals, its reflectance near 633 nm missed the measured one by 4 percentage points in the median, but by 19 to 28 in copper, TiN and AuAl₂, and in an earlier test by 38 in VN."}, "notes": ["The spectrum is that of independent particles, without local fields or spin–orbit coupling. The free electrons' damping isn't calculated, but taken as 0.1 eV. The transitions between bands are smeared by 0.1 eV, and their lifetimes, which would smooth peaks and dips, are left out.", "A reflectance is a flat surface's at normal incidence, and the colour is that of its mirror reflection in daylight. They and ε are means over polarisations. The film is free-standing and has that mean ε, and the sunlight is AM1.5G. The sphere is far smaller than the wavelength, and a value for a range is a mean over photon energy.", "The lowest plasmon is taken as the first energy at which ε₁ rises through zero with an ε₂ under 2, or under 5 if that zero is sharp. The strongest peak of energy loss can lie far higher. Over 8 eV ε₁ often grazes zero, so the plasmon can be many eV wide, and another zero could have counted. Its energy hasn't been tested against measurement."], "caution": "Some of these results are doubtful; see the notes after them.", "structure": {"cell": {"a": 5.366, "c": 3.801}, "sites": [["Sr", "2e", 0, 0.5, 0.5], ["Pd", "1a", 0, 0, 0], ["Pt", "1c", 0.5, 0.5, 0], ["N", "1d", 0.5, 0.5, 0.5]], "relaxed_in": "r²SCAN", "starting_structure": "a calculated one from the Alexandria database"}, "values": {"unscreened_plasma_energy_of_free_electrons_eV": 3.94, "least_unscreened_plasma_energy_over_polarisations_eV": 1.62, "polarisation_of_plasmon_and_onset": "along c", "lowest_plasmon_eV": 10.95, "interband_onset_eV": null, "reflectance_percent": {"450 nm": 50, "550 nm": 53, "633 nm": 52, "650 nm": 53}, "permittivity_at_633_nm": {"ε1": 1.0, "ε2": 14}, "interband_ε2": {"0.5 eV": 14, "0.75 eV": 13, "1 eV": 15, "1.25 eV": 11, "1.5 eV": 12, "2 eV": 14, "3 eV": 8.2, "5 eV": 3.1}, "colour_CIELAB": {"L*": 78, "a*": -1, "b*": 2, "C*": 2}, "sunlight_absorbed_by_an_opaque_piece_percent": 48, "daylight_through_a_10_nm_film_percent": 34, "width_of_hyperbolic_range_eV": 0.55, "absorption_of_a_small_sphere_in_water_um2_per_um3": {"400 to 700 nm": 24, "700 to 1350 nm": 4.2}, "mean_interband_ε2_from_800_to_2500_nm": 13}, "ground_state": {"method": "r²SCAN", "program": "dft", "energy_above_hull_meV_per_atom": 84, "magnetic_order": "none"}, "notes_on_the_results": {"notes": ["The free electrons' plasma energy is 3.94 eV (1.6 across c and 6.4 along c). The plasmon is given for light polarised along c, where the crystal conducts best. That polarisation's ε₁ first rises through zero at 4.38 eV, but with an ε₂ of 2.4 that is too damped to count as a plasmon. With such a loss a zero counts only if its width is under a fifth of its energy, and this one's width is 1.15 eV. The lowest zero that is sharp, or has little loss, is the plasmon at 10.95 eV.", "Up to 8 eV, the mean ε₂ of the transitions between bands has local peaks of 15 at 1.8 eV, 3.5 at 6.2 eV and 3.8 at 7.7 eV. For light polarised along c, the ε₂ of the transitions between bands is already over 1 at 0.3 eV, the lowest energy that is looked at, so no onset is given. A clear window, in which it stays under 1 just above the plasmon, is looked for only where the plasmon lies under 5 eV.", "At 633 nm, by axis, ε is 6.4 + 16i across c and −9.8 + 10i along c. Depending on the polarisation, it reflects 45% across c and 67% along c, a contrast of 22 points.", "Between 0.5 and 5 eV, a small sphere of it in water absorbs with its most prominent peak at 3.48 eV, where its cross-section for each volume is 76 μm² per μm³ and ε is −2.5 + 3.5i for the polarisation that absorbs most. The sphere's plasmon needs ε₁ near −3.5 and a small ε₂.", "From 1.03 eV to 1.58 eV the crystal is hyperbolic: ε₁ is negative for one polarisation and positive for another, and in both larger in size than ε₂. The loss matters least at 1.16 eV, where ε is 12 + 7.2i across c and −31 + 21i along c. Its lower end is set by the negative ε₁, and just beyond it ε is −34 + 34i along c. Its upper end is set by the positive ε₁, and just beyond it ε is 14 + 14i across c.", "Its free electrons move almost only along one direction. Such a metal often opens a gap by a Peierls distortion, which needs a larger cell or less symmetry than the relaxation allows."]}, "run_times": {"this_property": ["r²SCAN single point with independent-particle optics (5 atoms, 512 k-points, 85 bands, k·p interpolation between the k-points): 48 s on 4 vCPUs (AMD EPYC)."]}}